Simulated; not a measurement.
{"formula": "CuP2", "space_group": "C2/c", "property": "relaxed structure and formation energy", "method": {"name": "r²SCAN", "program": "dft", "known_error": "On compounds other than oxides and halides in our tests, it missed measured formation enthalpies by 0.06 eV per atom and volumes by 1.6% on average. Its competing phases and elements may have used any of our builds. Put on one zero, their energies agreed within 0.13 meV per atom in nine of ten, but about one magnetic run in fifty ended in another state."}, "notes": ["A learned potential took the relaxation's first steps, and DFT finished it. No distortion of lower symmetry was looked for, except any that an order of spins or orbitals brings, so the crystal may be unstable against one.", "The hull is built from a list of measured and predicted phases of these elements, in the same method. Most of those were relaxed by a learned potential and then loosely by DFT, which in a few left the potential's cell as it was.", "In our tests the cohesive energies of 22 transition metals missed by 0.4 eV per atom on average, and a compound carries its elements' errors in proportion.", "The states at the Fermi level are averaged over about 0.1 eV.", "The formation energy is relative to fcc Cu and black P (measured enthalpies usually start from red P or else from white P, which lies higher)."], "caution": "Some of these results are doubtful; see the notes after them.", "structure": {"cell": {"a": 6.366, "b": 5.889, "c": 5.931, "beta": 120.76}, "sites": [["Cu", "4c", 0.25, 0.25, 0], ["P", "8f", 0.2007, 0.12, 0.3432]], "relaxed_in": "r²SCAN", "before_relaxation": {"source": "a calculated one from the Alexandria database", "space_group": "C2/c", "cell": {"a": 6.403, "b": 5.925, "c": 5.958, "beta": 121.26}, "sites": [["Cu", "4c", 0.25, 0.25, 0], ["P", "8f", 0.2015, 0.1198, 0.3432]]}}, "values": {"formation_energy_eV_per_atom": -0.065, "energy_above_hull_meV_per_atom": 104, "cohesive_energy_eV_per_atom": 3.62, "band_gap_eV": 0.0, "states_at_fermi_level_per_eV_per_atom": 0.36, "unenhanced_sommerfeld_coefficient_mJ_per_K2_per_mol_of_atoms": 0.84, "density_g_per_cm3": 4.36, "volume_Å3_per_atom": 15.92, "magnetic_order": "none", "dimensions_of_bonding": 3, "is_polar": false, "nearest_neighbours_Å": {"P–P": 2.2, "Cu–P": 2.33}, "neighbours": {"Cu": "6 P (2 at 2.33, 2 at 2.34 and 2 at 3.22 Å) and 2 Cu at 3.04 Å [CuP₄ square; 2 more P at 3.34 Å]", "P": "2 P at 2.20 and 2.24 Å and 3 Cu (1 at 2.33, 1 at 2.34 and 1 at 3.22 Å)"}, "lowest_mixture_of_other_formulas": [{"formula": "Cu2P7", "space_group": "C2/m", "share_of_atoms": 0.75, "formation_energy_eV_per_atom": -0.154, "structure_is_from": "the Materials Project"}, {"formula": "Cu2P", "space_group": "Fm-3m", "share_of_atoms": 0.25, "formation_energy_eV_per_atom": -0.123, "structure_is_from": "Alexandria"}], "energy_above_that_mixture_meV_per_atom": 81}, "measured": ["Measured on CuP2 (P21/c): band gap 1.51 eV (optical absorption edge at room temperature).", "Measured on CuP2 (P21/c): band gap 1.55 eV (optical absorption edge at room temperature).", "Measured on CuP2 (phase not stated): density 4.2 g/cm³ (monoclinic crystals).", "Measured on CuP2 (CuP2 type, P21/c): density 4.2 g/cm³ (298 K).", "Measured on CuP2 (P21/c): formation enthalpy -29 kcal/mol, or -0.419 eV/atom (298 K).", "Measured on CuP2 (P21/c): formation enthalpy -29 kcal/mol (298 K).", "Measured on CuP2 (P21/c): formation enthalpy -121 kJ/mol, or -0.418 eV/atom (298 K).", "Measured on CuP2 (P21/c): volume 16.14 Å³/atom (diffraction)."], "notes_on_the_results": {"notes": ["Through its 6 P, Cu shares edges with 4 Cu, and corners with 4 Cu (Cu–P–Cu 127°).", "The crystal lies 104 meV per atom above another structure of this formula, a measured one (COD 1541349) in space group P2_1/c. That structure has a formation energy of −0.169 eV per atom and 16.0 Å³ per atom, and is listed with 12 atoms in its primitive cell. On its own mesh of k-points, that structure's gap is 1.1 eV in r²SCAN.", "No lower state came from starting with parallel spins."]}, "run_times": {"relaxation_and_ground_state": ["The learned potential PET-MAD, first guess at the structure, which DFT may not use (6 atoms): 17 s on 4 vCPUs (AMD EPYC).", "r²SCAN single point, 5 runs (6 atoms): from 14 s (100 k-points, spin-polarised) to 23 s (972 k-points) on 4 vCPUs (Intel Xeon), summing to 88 s.", "r²SCAN relaxation (6 atoms, 384 k-points, 6 steps): 12 s on 16 vCPUs (AMD EPYC).", "r²SCAN single point with band energies (6 atoms, 504 k-points, bands at 632 k-points): 10 s on 16 vCPUs (Intel Xeon).", "Together these used 13 vCPU-minutes."]}}